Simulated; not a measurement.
{"formula": "ZnGa2Sn", "space_group": "Cmcm", "property": "Bader charges", "method": {"name": "r²SCAN, with Bader's analysis of the density", "program": "our DFT code", "known_error": "In our tests on over 100 crystals, our DFT code's and VASP's mean charges of an element differed by 0.01 e in the median, and by about 0.3 e at most, in perchlorates, where our DFT code's match a calculation with all the electrons."}, "notes": ["A Bader charge is not an oxidation state: in a salt it's usually smaller, and in an alloy it also counts how the atoms share the space.", "Our own script averages the atoms' charges, and gives any maximum of the density on a bond between two like atoms of a non-metal or metalloid to those atoms.", "Electrons between the atoms, as in an electride, count as an atom's unless the density has a maximum there.", "The values leave out spin–orbit coupling.", "The remaining notes are on the crystal's structure and ground state.", "r²SCAN puts grey tin, the reference for Sn, about 0.1 eV per atom too far below white tin, the metal (against the real difference in Mehl et al., arXiv:2010.07168). So a metal's formation energy can be about 0.1 eV too high for each Sn atom, as our fit to measured intermetallics also finds, with a wide scatter. That changes its energy above the hull only where elemental Sn is a competing phase."], "structure": {"cell": {"a": 4.25, "b": 10.983, "c": 6.806}, "sites": [["Zn", "4c", 0, 0.2288, 0.25], ["Ga", "8f", 0, 0.3735, 0.5485], ["Sn", "4c", 0, 0.9609, 0.25]], "relaxed_in": "r²SCAN", "starting_structure": "a calculated one from the Alexandria database"}, "values": {"mean_charges_e": {"Zn": 0.01, "Ga": -0.09, "Sn": 0.18}, "mean_basin_volumes_Å3": {"Zn": 16.7, "Ga": 19.1, "Sn": 24.6}}, "ground_state": {"method": "r²SCAN", "program": "our DFT code", "energy_above_hull_meV_per_atom": 155, "magnetic_order": "none"}, "run_times": {"this_property": ["Our DFT code, r²SCAN single point with Bader charges (8 atoms, 600 k-points): 29 s on 4 vCPUs (AMD EPYC)."]}}